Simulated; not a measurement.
{"formula": "BaS3", "space_group": "P-42_1m", "property": "point defect", "of": {"defect": "F on S's site", "site": ["S", "4e", 0.1797, 0.6797, 0.4775]}, "method": {"name": "HSE06 supercell at one k-point, with the atoms held where r²SCAN+rVV10 left them after a search in PBEsol, and corrected for its size", "program": "VASP 6.6.1, with our DFT code for the band gap and the permittivities, and pydefect 0.10.1 for the correction", "known_error": "Twenty donors' levels were 0.13 eV from measured ones on average, but the eight deeper than 0.1 eV were 0.3 off and the worst 1.2; it binds localised holes less deeply than our study in r²SCAN, by up to 2 eV in the widest gaps."}, "notes": ["Charges from +1 to −1 were calculated, in a supercell of 48 atoms whose images lie 9.7 Å apart. There, at one mean-value k-point, away from Γ, VASP relaxed eleven defect structures with PBEsol, and then, with r²SCAN+rVV10, the best at each charge that the defect held. A relaxation stops, often at its first step in the second functional, once it is predicted to gain under 4 meV more in the first or 8 meV in the second, and that gain is counted. One that runs out of steps may have up to 50 meV left. The size correction (after Kumagai and Oba) uses a static permittivity of 10.1 to 11.8 by axis. Of two sites it is on the one that is lowest at a charge of +1, by 1.21 eV in PBEsol. Its other charges were started only there, and on another site its levels may differ.", "Only the nearest neighbours are listed, so longer bonds may be left out.", "The remaining notes are on the crystal's structure and ground state.", "The gap in r²SCAN+rVV10 is typically 20 to 30% too narrow, by our tests."], "caution": "Some of these results are doubtful; see the notes after them.", "values": {"host_band_gap_eV": 2.47, "stable_charges": [1, 0, -1], "transition_levels": [{"charges": "+1/0", "above_valence_band_eV": 0.32, "below_conduction_band_eV": 2.16}, {"charges": "0/-1", "above_valence_band_eV": 0.75, "below_conduction_band_eV": 1.72}]}, "structure": {"cell": {"a": 6.874, "c": 4.16}, "sites": [["Ba", "2a", 0, 0, 0], ["S", "2c", 0, 0.5, 0.2069], ["S", "4e", 0.1797, 0.6797, 0.4775]], "relaxed_in": "r²SCAN+rVV10", "starting_structure": "a calculated one from the Materials Project"}, "ground_state": {"method": "r²SCAN+rVV10", "program": "our DFT code", "energy_above_hull_meV_per_atom": 0, "magnetic_order": "none"}, "notes_on_the_results": {"notes": ["VASP then ran HSE06 on four of the defect's structures and on the perfect cell, with the atoms held. Those are the states that were stable in r²SCAN or might become so, and the hybrid hasn't tested any other charge. The valence-band top is the perfect cell's highest level, moved by r²SCAN's step from its k-point to the true top, and the gap of 2.5 eV is HSE06's by our DFT code.", "As the Fermi level rises through the gap, the defect's charge goes from +1 to 0, then −1. (+1/0) lies 0.32 eV above the valence-band top and 2.16 eV below the conduction-band bottom. (0/−1) lies 0.75 eV above the valence-band top and 1.72 eV below the conduction-band bottom.", "Counting from the valence-band top, the study from r²SCAN+rVV10's energies, in the same gap, has (+1/0) unsettled at 0.13 eV; (0/−1) at 0.87 eV. That study's energy at a charge of 0 isn't plain r²SCAN's, whose self-interaction tends to spread a carrier. The trapped hole's energy is taken from its orbital, as calculated in the same structure without that carrier.", "At a charge of +1, it has 2 Ba at 2.61 Å and 1 S at 2.64 Å, where S had 1 S at 2.08 Å, and lies 0.7 Å off the site, and one S atom has moved 0.8 Å away from the defect's site. At a charge of 0, with one unpaired electron and 84% of the atoms' spin on two S, it has 2 Ba at 2.61 Å and 3 S at 2.99 to 3.06 Å, where S had 1 S at 2.08 Å, and lies 0.9 Å off the site. At a charge of −1, it has 2 Ba at 2.54 Å and 2 S at 2.89 to 3.01 Å, where S had 1 S at 2.08 Å (of which 1 S is now 3.18 Å away), and lies 1.1 Å off the site.", "With self-interaction taken out, the study in r²SCAN traps a hole 0.87 eV from the valence-band top, at a charge of 0. Methods can differ by half an eV or more on such a carrier, even on one structure.", "HSE06 often makes so wide a gap too narrow, by a few tenths of an eV or, in the widest, by over 2 eV, so levels may lie further from one edge or both than is given, and one just inside the true gap may be missed.", "The remaining notes are on the crystal's structure and ground state.", "Learned potentials relaxed some other structures of this formula and put them higher, and DFT didn't calculate them, so one may still be lower."]}, "run_times": {"this_property": ["Our DFT code, r²SCAN single point, 2 runs (8 atoms): 5 s (48 k-points) and 9 s (192 k-points) on 4 vCPUs (AMD EPYC).", "Our DFT code, r²SCAN single point with band energies, 4 runs (8 atoms): from 6 s (48 k-points, bands at 5 k-points) to 11 s (48 k-points, bands at 54 k-points) on 4 vCPUs (AMD EPYC), summing to 32 s.", "Our DFT code, HSE06 single point with band energies (8 atoms, 54 k-points, bands at 1 k-point): 25 s on 16 vCPUs (AMD EPYC).", "Our DFT code, r²SCAN DFPT Γ-point phonons, permittivity and Born charges with their ground state (8 atoms, 72 k-points, further k-points of its own for the field's response): 16 s on 16 vCPUs (AMD EPYC).", "pydefect, finite-size charge corrections, 23 runs: 2 to 5 s each on 4 vCPUs, summing to 63 s.", "Its runs, timed or not, include those on the perfect crystal, and the semilocal search for the defect's structures."]}}